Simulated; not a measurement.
{"series": "Ge on As's site in different crystals", "what_changes": "the host, in order of its band gap", "about": "These values are gathered from the members' own records, and the series may have further members that aren't given here. A pair of members is compared in the methods that have both. The methods disagree on it if two put it in opposite orders, each by more than any stated margin, and it's otherwise too close to tell if one is within that margin. Signs are counted likewise. A percentage is null where the mean size is within the margin. Agreement between methods doesn't show that they're right.", "quantities": [{"quantity": "the donor level, at which it stops being positive, in eV below the conduction-band bottom", "methods_and_checks": ["Each member is one guest atom in a supercell at one k-point, corrected for the cell's size, and usually by a larger cell in r²SCAN, which in narrow gaps has four. With VASP its structures were searched for in PBEsol and relaxed in r²SCAN, with rVV10 where that is named. The hybrids HSE06 and DD-RSH-CAM, in our DFT code, start mainly from those and from each other's, and r²SCAN's levels are set against HSE06's band edges, so the three aren't independent. Spin–orbit coupling is left out. Where an element has several sites, members may be on different ones. A value that isn't settled is left out, and the members' own records have further doubts. On 104 measured levels r²SCAN was 14% of the gap off on average, which passed our mark. It missed on 3d metals on a site and in Ge. On 105 measured levels HSE06 was 13% of the gap off on average, which passed our mark. It missed on 3d metals on a site, on interstitials and in Ge. On 98 measured levels DD-RSH-CAM was 16% of the gap off on average, which passed our mark. It missed on 3d metals on a site, on interstitials, in Ge, on single acceptors, on interstitial hydrogen and on 3d metals. The tests of the method as it's run here weren't blind: the calculation, and our rules for which values count, were refined after results on those cases had been seen, though nothing was fitted to them. In earlier blind tests against measurement, all three passed our mark on hydrogen and missed it on single donors, and r²SCAN passed it on 3d metals and missed it on single acceptors. A level in the gap is never negative, so the tally of signs says nothing here."], "members": [{"member": "InAs (F-43m)", "note": "None was found in r²SCAN+rVV10 and HSE06. None is counted, though there may be one, in DD-RSH-CAM."}, {"member": "As2Te3 (C2/m)", "note": "It is (+1/−1) in r²SCAN+rVV10. A spread carrier makes it less sure in HSE06 and DD-RSH-CAM.", "r²SCAN+rVV10": 0.64, "HSE06": 0.56, "DD-RSH-CAM": 0.57}, {"member": "In3AlAs4 (P-43m)", "note": "None was found in each method. It has no larger supercell."}, {"member": "As2Se3 (C2/m)", "note": "It is (+1/−1) in HSE06 and DD-RSH-CAM.", "r²SCAN+rVV10": 0.71, "HSE06": 0.44, "DD-RSH-CAM": 0.46}, {"member": "GaAs (F-43m)", "note": "None was found in r²SCAN and HSE06. None is counted, though there may be one, in DD-RSH-CAM."}, {"member": "Al2SbAs (P-4m2)", "note": "None was found in each method."}, {"member": "Ga7AlAs8 (F-43m)", "note": "None was found in each method."}, {"member": "Al4Sb3As (P-43m)", "note": "None was found in each method."}, {"member": "Ga3AlAs4 (P-43m)", "note": "None was found in each method."}, {"member": "BAs (F-43m)", "note": "None was found in r²SCAN and HSE06. It isn't settled in DD-RSH-CAM."}, {"member": "Al8SbAs7 (F-43m)", "note": "None was found in r²SCAN. None is counted, though there may be one, in HSE06 and DD-RSH-CAM."}, {"member": "GaAlAs2 (P-4m2)", "note": "None was found in r²SCAN and HSE06. None is counted, though there may be one, in DD-RSH-CAM."}, {"member": "As2Se3 (P2_1/c)", "note": "It is (+1/−1) in HSE06 and DD-RSH-CAM.", "r²SCAN+rVV10": 1.27, "HSE06": 1.21, "DD-RSH-CAM": 1.25}, {"member": "AlAs (F-43m)", "note": "It isn't settled in r²SCAN.", "HSE06": 2.0, "DD-RSH-CAM": 2.04}, {"member": "InAl3As4 (P-43m)", "note": "None was found in r²SCAN.", "HSE06": 2.14, "DD-RSH-CAM": 2.17}], "agreement": {"margin": 0.05, "all methods": {"on_each_member's_sign": {"agree": 5, "disagree": 0}, "on_each_pair's_order": {"agree": 9, "disagree": 1}}, "DD-RSH-CAM against HSE06": {"on_each_member's_sign": {"agree": 5, "disagree": 0}, "on_each_pair's_order": {"agree": 10, "disagree": 0}, "mean_difference": 0.028, "mean_absolute_difference_as_percent_of_the_mean_size": 2.2, "mean_absolute_difference_in_changes_between_members_as_percent_of_their_mean_size": 1.7}, "r²SCAN+rVV10 against HSE06": {"on_each_member's_sign": {"agree": 3, "disagree": 0}, "on_each_pair's_order": {"agree": 2, "disagree": 1}, "mean_difference": 0.137, "mean_absolute_difference_as_percent_of_the_mean_size": 18.6, "mean_absolute_difference_in_changes_between_members_as_percent_of_their_mean_size": 27.3}}}, {"quantity": "the acceptor level, at which it turns negative, in eV above the valence-band top", "methods_and_checks": ["Each member is one guest atom in a supercell at one k-point, corrected for the cell's size, and usually by a larger cell in r²SCAN, which in narrow gaps has four. With VASP its structures were searched for in PBEsol and relaxed in r²SCAN, with rVV10 where that is named. The hybrids HSE06 and DD-RSH-CAM, in our DFT code, start mainly from those and from each other's, and r²SCAN's levels are set against HSE06's band edges, so the three aren't independent. Spin–orbit coupling is left out. Where an element has several sites, members may be on different ones. A value that isn't settled is left out, and the members' own records have further doubts. On 104 measured levels r²SCAN was 14% of the gap off on average, which passed our mark. It missed on 3d metals on a site and in Ge. On 105 measured levels HSE06 was 13% of the gap off on average, which passed our mark. It missed on 3d metals on a site, on interstitials and in Ge. On 98 measured levels DD-RSH-CAM was 16% of the gap off on average, which passed our mark. It missed on 3d metals on a site, on interstitials, in Ge, on single acceptors, on interstitial hydrogen and on 3d metals. The tests of the method as it's run here weren't blind: the calculation, and our rules for which values count, were refined after results on those cases had been seen, though nothing was fitted to them. In earlier blind tests against measurement, all three passed our mark on hydrogen and missed it on single donors, and r²SCAN passed it on 3d metals and missed it on single acceptors. A level in the gap is never negative, so the tally of signs says nothing here."], "members": [{"member": "InAs (F-43m)", "note": "It is probably shallower than is given in r²SCAN+rVV10. A spread carrier makes it less sure in HSE06 and DD-RSH-CAM.", "r²SCAN+rVV10": 0.12, "HSE06": 0.18, "DD-RSH-CAM": 0.25}, {"member": "As2Te3 (C2/m)", "note": "It is (+1/−1) in r²SCAN+rVV10. A spread carrier makes it less sure in HSE06 and DD-RSH-CAM.", "r²SCAN+rVV10": 0.12, "HSE06": 0.18, "DD-RSH-CAM": 0.14}, {"member": "In3AlAs4 (P-43m)", "note": "It has no larger supercell.", "r²SCAN+rVV10": 0.18, "HSE06": 0.14, "DD-RSH-CAM": 0.21}, {"member": "As2Se3 (C2/m)", "note": "It is (+1/−1) in HSE06 and DD-RSH-CAM.", "r²SCAN+rVV10": 0.5, "HSE06": 0.59, "DD-RSH-CAM": 0.48}, {"member": "GaAs (F-43m)", "note": "It is probably shallower than is given in r²SCAN. A spread carrier makes it less sure in HSE06 and DD-RSH-CAM.", "r²SCAN": 0.12, "HSE06": 0.18, "DD-RSH-CAM": 0.25}, {"member": "Al2SbAs (P-4m2)", "note": "It is probably shallower than is given in r²SCAN+rVV10. A spread carrier makes it less sure in HSE06 and DD-RSH-CAM.", "r²SCAN+rVV10": 0.12, "HSE06": 0.2, "DD-RSH-CAM": 0.28}, {"member": "Ga7AlAs8 (F-43m)", "note": "A hydrogen-like model gives it in r²SCAN. A spread carrier makes it less sure in HSE06 and DD-RSH-CAM.", "r²SCAN": 0.04, "HSE06": 0.18, "DD-RSH-CAM": 0.25}, {"member": "Al4Sb3As (P-43m)", "note": "A hydrogen-like model gives it in each method.", "r²SCAN+rVV10": 0.06, "HSE06": 0.06, "DD-RSH-CAM": 0.06}, {"member": "Ga3AlAs4 (P-43m)", "note": "It is probably shallower than is given in r²SCAN. A spread carrier makes it less sure in HSE06 and DD-RSH-CAM.", "r²SCAN": 0.14, "HSE06": 0.28, "DD-RSH-CAM": 0.35}, {"member": "BAs (F-43m)", "note": "A hydrogen-like model gives it in r²SCAN. A spread carrier makes it less sure in HSE06. It isn't settled in DD-RSH-CAM.", "r²SCAN": 0.07, "HSE06": 0.24}, {"member": "Al8SbAs7 (F-43m)", "note": "A spread carrier makes it less sure in HSE06 and DD-RSH-CAM.", "r²SCAN": 0.29, "HSE06": 0.42, "DD-RSH-CAM": 0.52}, {"member": "GaAlAs2 (P-4m2)", "note": "It is probably shallower than is given in r²SCAN. A spread carrier makes it less sure in HSE06 and DD-RSH-CAM.", "r²SCAN": 0.15, "HSE06": 0.26, "DD-RSH-CAM": 0.36}, {"member": "As2Se3 (P2_1/c)", "note": "It is (+1/−1) in HSE06 and DD-RSH-CAM.", "r²SCAN+rVV10": 0.76, "HSE06": 0.83, "DD-RSH-CAM": 0.91}, {"member": "AlAs (F-43m)", "note": "It rests on a trapped carrier's orbital in r²SCAN.", "r²SCAN": 0.63, "HSE06": 0.45, "DD-RSH-CAM": 0.56}, {"member": "InAl3As4 (P-43m)", "r²SCAN": 0.49, "HSE06": 0.43, "DD-RSH-CAM": 0.52}], "agreement": {"margin": 0.05, "all methods": {"on_each_member's_sign": {"agree": 14, "disagree": 0, "too_close_to_tell": 1}, "on_each_pair's_order": {"agree": 70, "disagree": 2, "too_close_to_tell": 26}}, "DD-RSH-CAM against HSE06": {"on_each_member's_sign": {"agree": 14, "disagree": 0}, "on_each_pair's_order": {"agree": 70, "disagree": 1, "too_close_to_tell": 20}, "mean_difference": 0.0543, "mean_absolute_difference_as_percent_of_the_mean_size": 24.2, "mean_absolute_difference_in_changes_between_members_as_percent_of_their_mean_size": 26.7}, "r²SCAN against HSE06": {"on_each_member's_sign": {"agree": 7, "disagree": 0, "too_close_to_tell": 1}, "on_each_pair's_order": {"agree": 17, "disagree": 0, "too_close_to_tell": 11}, "mean_difference": -0.0638, "mean_absolute_difference_as_percent_of_the_mean_size": 40.6, "mean_absolute_difference_in_changes_between_members_as_percent_of_their_mean_size": 100.3}, "r²SCAN+rVV10 against HSE06": {"on_each_member's_sign": {"agree": 7, "disagree": 0}, "on_each_pair's_order": {"agree": 15, "disagree": 1, "too_close_to_tell": 5}, "mean_difference": -0.0457, "mean_absolute_difference_as_percent_of_the_mean_size": 18.3, "mean_absolute_difference_in_changes_between_members_as_percent_of_their_mean_size": 17.3}}}, {"quantity": "formation energy from the elements at 0 K, with the Fermi level in mid-gap, in eV", "methods_and_checks": ["The guest comes from its element at 0 K, and any atom that it replaces returns to its own, so no compound limits their chemical potentials. The Fermi level is in the middle of HSE06's gap, and each method has its own lowest charge there. The elements have r²SCAN's structures and magnetic orders in each method, but for weak moments and moves worth under 0.05 eV, and any change that r²SCAN found in a larger supercell is added in each. Unless it's noted otherwise, the r²SCAN and rev-vdW-DF2 values are VASP's, shifted by our DFT code's difference from it on single points in r²SCAN. The HSE06 value comes from the same code and supercells as its levels, with no dispersion forces. The rev-vdW-DF2 value comes from single points in VASP on r²SCAN's structures and spins, at each charge within 0.5 eV of the lowest in r²SCAN. HSE06's and rev-vdW-DF2's formation energies haven't been checked against measurements."], "members": [{"member": "InAs (F-43m)", "r²SCAN+rVV10": 1.55, "HSE06": 1.62, "rev-vdW-DF2": 1.36}, {"member": "As2Te3 (C2/m)", "r²SCAN+rVV10": 0.07, "HSE06": 0.0, "rev-vdW-DF2": 0.02}, {"member": "In3AlAs4 (P-43m)", "note": "It has no larger supercell.", "r²SCAN+rVV10": 1.51, "HSE06": 1.57, "rev-vdW-DF2": 1.31}, {"member": "As2Se3 (C2/m)", "note": "The charge in mid-gap is −1 in r²SCAN+rVV10, +1 in HSE06, −1 in rev-vdW-DF2.", "r²SCAN+rVV10": 0.01, "HSE06": -0.15, "rev-vdW-DF2": 0.02}, {"member": "GaAs (F-43m)", "r²SCAN": 1.05, "HSE06": 1.15, "rev-vdW-DF2": 0.91}, {"member": "Al2SbAs (P-4m2)", "r²SCAN+rVV10": 1.53, "HSE06": 1.5, "rev-vdW-DF2": 1.34}, {"member": "Ga7AlAs8 (F-43m)", "r²SCAN": 1.06, "HSE06": 1.16, "rev-vdW-DF2": 0.91}, {"member": "Al4Sb3As (P-43m)", "r²SCAN+rVV10": 1.34, "HSE06": 1.3, "rev-vdW-DF2": 1.15}, {"member": "Ga3AlAs4 (P-43m)", "r²SCAN": 1.18, "HSE06": 1.26, "rev-vdW-DF2": 1.02}, {"member": "BAs (F-43m)", "r²SCAN": 0.66, "HSE06": 0.71, "rev-vdW-DF2": 0.58}, {"member": "Al8SbAs7 (F-43m)", "r²SCAN": 1.76, "HSE06": 1.74, "rev-vdW-DF2": 1.56}, {"member": "GaAlAs2 (P-4m2)", "r²SCAN": 1.36, "HSE06": 1.42, "rev-vdW-DF2": 1.19}, {"member": "As2Se3 (P2_1/c)", "r²SCAN+rVV10": 0.21, "HSE06": 0.25, "rev-vdW-DF2": 0.12}, {"member": "AlAs (F-43m)", "r²SCAN": 1.82, "HSE06": 1.81, "rev-vdW-DF2": 1.62}, {"member": "InAl3As4 (P-43m)", "r²SCAN": 1.48, "HSE06": 1.49, "rev-vdW-DF2": 1.27}], "agreement": {"margin": 0.1, "all methods": {"on_each_member's_sign": {"agree": 13, "disagree": 0, "too_close_to_tell": 2}, "on_each_pair's_order": {"agree": 89, "disagree": 0, "too_close_to_tell": 16}}, "rev-vdW-DF2 against HSE06": {"on_each_member's_sign": {"agree": 13, "disagree": 0, "too_close_to_tell": 2}, "on_each_pair's_order": {"agree": 89, "disagree": 0, "too_close_to_tell": 16}, "mean_difference": -0.163, "mean_absolute_difference_as_percent_of_the_mean_size": 16.5, "mean_absolute_difference_in_changes_between_members_as_percent_of_their_mean_size": 17.0}, "r²SCAN against HSE06": {"on_each_member's_sign": {"agree": 8, "disagree": 0}, "on_each_pair's_order": {"agree": 24, "disagree": 0, "too_close_to_tell": 4}, "mean_difference": -0.0462, "mean_absolute_difference_as_percent_of_the_mean_size": 4.0, "mean_absolute_difference_in_changes_between_members_as_percent_of_their_mean_size": 13.6}, "r²SCAN+rVV10 against HSE06": {"on_each_member's_sign": {"agree": 5, "disagree": 0, "too_close_to_tell": 2}, "on_each_pair's_order": {"agree": 17, "disagree": 0, "too_close_to_tell": 4}, "mean_difference": 0.0186, "mean_absolute_difference_as_percent_of_the_mean_size": 7.4, "mean_absolute_difference_in_changes_between_members_as_percent_of_their_mean_size": 10.6}}}]}